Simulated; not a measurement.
{"formula": "Cu8Zn2Ga", "space_group": "C2/m", "property": "orbital make-up of the electronic states", "method": {"name": "r²SCAN, with Löwdin's projections of the states", "program": "our DFT code", "known_error": "In our tests on 61 crystals, our DFT code and VASP agreed within 0.05 eV on a centre and 1 point on a share nine times in ten, but another choice of orbitals often changes a share by 10 to 60% of itself, and typically moves a centre by 0.1 eV, or by 0.3 for an early metal's d and 0.7 for a metal's p."}, "notes": ["Our DFT code projects the states on free atoms' orbitals, made orthogonal by Löwdin's method, and our own script averages over energy, so counts and shares are approximate.", "A shell's centre is the mean energy of the middle 80% of its filled states, over all its element's atoms, and its marks are the means around their 10% and 90% points. Its count includes its share of the bonds, so a formally empty shell has one too.", "In our tests against measurement (in arXiv:1505.05245 and arXiv:2007.11150), r²SCAN put the d states of Zn and Cd 1.6 to 3.2 eV too high.", "Energies are from the Fermi level, and states are counted down to −12 eV, or −17 for Zn 3d, Ga 4s and Ga 4p. A shell may have gaps between its marks, so its centre is a mean and needn't be a level. Weight in a distant band can pull a mark far out, and the centre too.", "Densities of states are of both spins, and are converged to about 5%, except beside narrow peaks and in dips. Those at the Fermi level are averaged over about 0.1 eV, so beside a steep edge they take in its tail."], "caution": "Some of these results are doubtful; see the notes after them.", "values": {"filled_shells": {"Cu 3d": {"electrons_per_atom": 9.8, "centre_eV": -3.27, "lower_mark_eV": -4.6, "upper_mark_eV": -2.2}, "Zn 3d": {"electrons_per_atom": 10.0, "centre_eV": -7.76, "lower_mark_eV": -8.1, "upper_mark_eV": -7.1}, "Ga 4s": {"electrons_per_atom": 1.4, "centre_eV": -7.12, "lower_mark_eV": -10.1, "upper_mark_eV": -1.2}, "Ga 4p": {"electrons_per_atom": 2.9, "centre_eV": -4.11, "lower_mark_eV": -7.6, "upper_mark_eV": -0.7}}, "states_at_the_fermi_level_per_eV_per_atom": 0.27, "mean_states_per_eV_per_atom_in_ranges_from_the_fermi_level": {"−1.5 to 0 eV": 0.33, "−0.3 to 0 eV": 0.29, "0 to 0.3 eV": 0.26, "0 to 1.5 eV": 0.24}, "shares_at_the_fermi_level_percent": {"Cu 3d": 23, "Ga 4p": 16, "Ga 4s": 3, "Zn 3d": 1, "the rest": 57}, "states_at_the_fermi_level_per_eV_per_atom_of_its_element": {"Cu 3d": 0.088, "Zn 3d": 0.008, "Ga 4s": 0.094, "Ga 4p": 0.48}}, "structure": {"cell": {"a": 13.018, "b": 3.673, "c": 5.777, "beta": 106.21}, "sites": [["Cu", "4i", 0.0903, 0, 0.452], ["Cu", "4i", 0.181, 0, 0.9119], ["Cu", "4i", 0.3624, 0, 0.8174], ["Cu", "4i", 0.4556, 0, 0.2764], ["Zn", "4i", 0.2764, 0, 0.3583], ["Ga", "2a", 0, 0, 0]], "relaxed_in": "r²SCAN", "starting_structure": "a guess, made by putting other elements into a known structure and scaling its cell"}, "ground_state": {"method": "r²SCAN", "program": "our DFT code", "energy_above_hull_meV_per_atom": 8, "magnetic_order": "none"}, "notes_on_the_results": {"notes": ["Within 1.5 eV of the Fermi level the density of states, per eV and atom and averaged over about 0.1 eV, is highest (0.45) at the lower end of that range. Within 1.5 eV of the Fermi level it is lowest (0.21) at the upper end of that range.", "The rest of the states lies in shells that aren't named, such as most elements' outer s, or in no orbital, as between the atoms. At the Fermi level it is so large that the named shells are a poor description. Most metals' empty p shells aren't projected on, so their neighbours' counts and shares take in part of that weight."]}, "run_times": {"this_property": ["Our DFT code, r²SCAN single point with density of states (11 atoms, 700 k-points, 4,332-point k-mesh for the density of states): 78 s on 16 vCPUs (AMD EPYC)."]}}